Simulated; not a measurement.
{"formula": "Sn3GeS6", "space_group": "P2_1/m", "property": "spin–orbit splittings at the band edges", "method": {"name": "r²SCAN with spin–orbit coupling", "program": "dft", "known_error": "In our tests on 11 semiconductors with no atom heavier than tellurium, r²SCAN's split-off energies were typically 5% under the measured ones (in Carrier and Wei, arXiv:cond-mat/0403409), while its gaps are usually too narrow, and its spin splittings have had only one test against measurement (Sakano et al., arXiv:1205.3005)."}, "notes": ["The bands, and so the gap, were made self-consistent with spin–orbit coupling, with no atom moved.", "The crystal has an inversion, which with time reversal keeps every level twofold, so no band's spins are split.", "Coordinates of k are in the reciprocal axes of the conventional cell."], "caution": "The crystal's structure or ground state is in some doubt; see the notes after the results.", "values": {"r²SCAN_gap_without_the_coupling_eV": 0.63, "r²SCAN_gap_with_the_coupling_eV": 0.63, "valence_top_at": "near k = (0.46, 0.07, −0.12)", "conduction_bottom_at": "near k = (0.5, 0.47, 0)", "valence_spin_splitting_meV": 0, "valence_spin_splitting_coefficient_α_eV_Å": 0, "conduction_spin_splitting_meV": 0, "conduction_spin_splitting_coefficient_α_eV_Å": 0}, "structure": {"cell": {"a": 11.381, "b": 3.652, "c": 11.898, "beta": 106.43}, "sites": [["Sn", "2e", 0.0461, 0.25, 0.3504], ["Sn", "2e", 0.4112, 0.25, 0.8752], ["Sn", "2e", 0.6516, 0.25, 0.5501], ["Ge", "2e", 0.8622, 0.25, 0.9872], ["S", "2e", 0.0314, 0.25, 0.89], ["S", "2e", 0.2641, 0.25, 0.3004], ["S", "2e", 0.4194, 0.25, 0.0909], ["S", "2e", 0.4442, 0.25, 0.6043], ["S", "2e", 0.7364, 0.25, 0.1943], ["S", "2e", 0.8514, 0.25, 0.4945]], "relaxed_in": "r²SCAN+rVV10", "starting_structure": "a calculated one from the Alexandria database"}, "ground_state": {"method": "r²SCAN+rVV10", "program": "dft", "energy_above_hull_meV_per_atom": 86, "magnetic_order": "none"}, "notes_on_the_results": {"notes": ["Without the coupling, neither edge is a threefold level that lies clear of the other bands, so no split-off energy is given.", "The remaining notes are on the crystal's structure and ground state.", "At its size, the gap in r²SCAN+rVV10 is typically 20 to 40% too narrow, by our tests, and can be under half the real one."]}, "run_times": {"this_property": ["r²SCAN single point (20 atoms, 24 k-points): 16 s on 4 vCPUs (AMD EPYC).", "r²SCAN single point (20 atoms, 90 k-points): 9 s on 16 vCPUs (AMD EPYC).", "r²SCAN single point with band energies, 3 runs (20 atoms, 56 k-points): from 15 s (bands at 47 k-points) to 21 s (bands at 110 k-points) on 16 vCPUs (AMD EPYC), summing to 51 s.", "r²SCAN+SOC single point with band energies (20 atoms, 40 k-points, with a search for the band edges over many further k-points): 36 s on 16 vCPUs (AMD EPYC).", "Together these used 27 vCPU-minutes."]}}